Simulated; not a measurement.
{"series": "Ru(C6H6)(tmm)* → Ru(tmm)* + C6H6* (tmm is trimethylenemethane, C4H6) (C6H6 is benzene, C6H6) on Ru(0001)", "what_changes": "the layer that covers the face", "about": "These values are gathered from the members' own records, and the series may have further members that aren't given here. A pair of members is compared in the methods that have both. The methods disagree on it if two put it in opposite orders, each by more than any stated margin, and it's otherwise too close to tell if one is within that margin. Signs are counted likewise. A percentage is null where the mean size is within the margin. Agreement between methods doesn't show that they're right.", "quantities": [{"quantity": "the top above the free molecule, in eV", "methods_and_checks": ["Plane-wave PAW DFT. rev-vdW-DF2 made the structures and vibrations, from starts that learned potentials proposed, and r²SCAN+rVV10, optB88-vdW and RPBE are single points on those structures. optB88-vdW is close kin to rev-vdW-DF2, so their agreement shows little. RPBE has no dispersion, so it binds large fragments too weakly, to the slab and to each other. A star marks what is adsorbed. Energies are electronic, with no zero-point energy unless they say so. PET-MAD ran with D3 dispersion. A covered cell keeps its whole layer, and no barrier to getting through that is counted. Against 15 barriers of small molecules on Ru, Rh, Ir and NiAl, derived from measurements (three are those of functionals that match molecular beams, one of them RPBE), the mean absolute error was 0.41 eV (46% of the mean size) in rev-vdW-DF2, 0.50 (55%) in r²SCAN+rVV10, 0.35 (39%) in optB88-vdW and 0.16 (18%) in RPBE. On average rev-vdW-DF2 put the 7 from the gas 0.56 eV (77%) too low, the 5 splittings on the surface 0.29 eV (31%) too low and the 3 recombinations 0.28 eV (22%) too high. In rev-vdW-DF2, 29 differences between them of over 0.2 eV (0.87 on average) were 58% off, and 86% had the right sign. So rev-vdW-DF2 missed our pass mark (0.2 eV and 25%, with differences under 50% off and 85% right in sign). RPBE met it. Trends between faces are barely tested. No measured case had a halogen, a precursor or a large ligand, or was on Mo or a silicide. That check is of clean faces. Among spectators only two values were checked, water's binding among O on Ru and CO's barrier to burning among O on Rh (with 0.44 of a layer, against the measured 0.5), and the mean absolute error was 0.18 eV (20% of the mean size) in rev-vdW-DF2, 0.33 (37%) in r²SCAN+rVV10, 0.18 (21%) in optB88-vdW and 0.27 (30%) in RPBE. These are too few for a pass."], "members": [{"member": "tmm*, 5 in the cell, or 3.1 a nm² (tmm is trimethylenemethane, C4H6)", "note": "On the lowest proposed path DFT found no saddle, and its products relaxed straight back to the reactants. The path may rise further, so the barrier is a lower bound for it. Its own record lists doubts.", "rev-vdW-DF2": 4.04, "r²SCAN+rVV10": 3.88, "optB88-vdW": 4.06, "RPBE": 6.47}, {"member": "CO*, 12 in the cell, or 7.5 a nm²", "note": "The reactants are still whole on both sides of this saddle, so it only changes how they're bound. Its own record lists doubts.", "r²SCAN+rVV10": -1.09, "optB88-vdW": -0.66, "RPBE": 2.23}, {"member": "H*, 16 in the cell, or 10.1 a nm²", "note": "The reactants are still whole on both sides of this saddle, so it only changes how they're bound. Its own record lists doubts.", "rev-vdW-DF2": -0.44, "r²SCAN+rVV10": -0.8, "optB88-vdW": -0.41, "RPBE": 1.35}]}]}